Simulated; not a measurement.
{"material": "amorphous SiO₂/largely crystalline HfO₂ with an oxide layer of 75% Sr and 25% Nb", "family": "dipole layers between amorphous silica and largely crystalline hafnia", "design": {"dopant": "Nb", "codopant": "Sr", "share": 75}, "added_cations_1e14_per_cm2": {"Nb": 1.81, "Sr": 5.44}, "method": "Learned potentials made this structure. NEP89 quenched the two films, and PET-MAD relaxed them, and then, with every mass set to 25 u, melted the middle of the stack at 5000 K, held it at 3200 K for 4.5 ps, cooled it to 1400 K in 9 ps and then to 100 K, and relaxed it. r²SCAN at 500 eV (PAW, Γ point, dipole correction) then relaxed it for up to 12 steps, towards 0.12 eV/Å. Atoms tagged 0 stayed where the potentials put them, and those tagged 2 moved as one body. The undoped stacks' and crystalline oxides' values were calculated beforehand in the DFT code, with the same PAW files. A threshold shift is the vacuum step of a blank, which is the same stack with a layer of HfO₂, less this stack's.", "check_against_measurements": "This method missed its check: for six elements, differences between mean shifts were 0.32 V off, where 0.25 was allowed and predicting no change gives 0.44. That supports a large change's direction, and not its size. The other quantities are unchecked. No measured shift was compared for Nb. Measured with Sr alone, in other stacks: the most negative of five caps of unknown dose (Kirsch et al., Applied Physics Letters, 2008), whose shifts were 0.25 to 0.6 V in size (Sivasubramani et al., VLSI Symposium 2007).", "limits": "There is no silicon channel, gate metal or fixed charge, and the layer was put at the interface by hand. The potentials have no explicit long-range electrostatics. PET-MAD's energies favour large dipoles more than r²SCAN's do, so it probably exaggerates differences between layers. The slab's free faces can set its gap. The melt's height is fixed by an assumed volume for each oxide, which the added thickness mostly repeats.", "note": "This is one small glass. Its step scatters from glass to glass by 0.6 to 1.2 V, depending on the layer, so only the mean of many is a prediction. A state's shares are as the DFT code divides it among the atoms, and another division would give other shares.", "zero_of_the_shifts": "The blank only adds HfO₂ to HfO₂, which should shift nothing, yet its vacuum step lies 0.26 ± 0.05 V from that of the stack with no layer, for an unknown cause. So the zero of these shifts is unsure by about that much, and those from the blank were mostly more negative than the measured ones.", "threshold_shift_of_all_cells_V": {"mean": -0.974, "standard_error": 0.083, "cells": 128, "mean_from_the_stack_with_no_layer": -0.709}, "r2SCAN": {"vacuum_step_hafnia_less_silica_eV": -0.29, "slab_gap_eV": 3.941, "highest_filled_state_shares": {"Si": 0.0, "O": 0.95, "Hf": 0.05, "Sr": 0.0, "Nb": 0.0}, "lowest_empty_state_shares": {"Si": 0.01, "O": 0.33, "Hf": 0.04, "Sr": 0.02, "Nb": 0.61}, "threshold_shift_V": -0.672, "largest_force_left_eV_per_angstrom": 0.377, "dopants": {"Nb": {"effective_coordination_number": 4.09, "oxygen_bond_angstrom": 1.886, "share_of_its_oxygens_on_Si": 0.0, "share_of_its_oxygens_on_Hf": 0.62}, "Sr": {"effective_coordination_number": 5.4, "oxygen_bond_angstrom": 2.522, "share_of_its_oxygens_on_Si": 0.36, "share_of_its_oxygens_on_Hf": 0.57}}, "Si_O_Si_bridges": 44, "oxygens_on_one_Si": 8, "O_O_bonds": 0}, "structure_from_the_learned_potentials": {"cell_angstrom": [10.5, 10.5, 29.0], "elements": "Si O Si O O Si Si O Si O O O O Si O Si O O O O Si O Si O O Si Si Si O O O O Si O O Si O O O Si O O O Si O Si O O O O O O O Si Si O O O O O O O Si Si Si O Si O O Si O O Hf Hf Hf Hf Hf O O O Hf Hf O Hf Hf O O O O O O Hf O O O O O O Hf Hf O Hf O O O O O O Hf O O O Hf O Hf O Hf Hf O O O O O Hf O Hf O O O O O Hf Hf O Hf Hf O O O O O O O O O Sr Nb O O O O O Sr O Sr O O O Sr O Sr Sr Nb", "tags": "1111001010010000000001011110000101010010101000101011001100011111111100112221222221112211211212121111121211121212221211212212121212211221211121221111111111111111111", "positions_angstrom": [[7.109, 4.766, 9.001], [4.42, 1.891, 12.342], [1.075, 1.599, 12.751], [1.154, 0.927, 14.218], [0.617, 8.298, 5.668], [5.634, 7.336, 8.348], [5.648, 4.646, 11.381], [6.863, 6.361, 8.798], [10.235, 7.467, 10.952], [8.092, 10.269, 7.744], [0.619, 5.64, 5.803], [4.909, 8.036, 9.632], [3.835, 1.949, 5.177], [0.667, 4.243, 6.633], [4.625, 6.351, 7.522], [8.202, 0.136, 6.149], [4.425, 3.103, 7.419], [7.179, 9.641, 5.337], [0.771, 4.534, 8.232], [8.822, 2.155, 8.378], [4.677, 1.736, 8.257], [5.805, 4.174, 9.812], [8.435, 2.931, 7.011], [2.294, 9.077, 9.706], [6.57, 5.999, 11.558], [2.901, 6.014, 11.587], [3.677, 1.068, 11.213], [1.352, 7.004, 6.263], [7.817, 1.752, 6.026], [5.42, 7.312, 5.176], [9.778, 3.491, 6.311], [10.114, 8.388, 9.612], [3.579, 0.453, 5.82], [9.046, 2.929, 18.725], [2.006, 3.444, 6.201], [3.636, 8.663, 10.488], [9.753, 10.49, 5.669], [1.272, 7.04, 7.897], [3.47, 7.57, 11.704], [5.799, 8.831, 5.742], [4.302, 9.998, 11.17], [2.869, 7.014, 5.715], [2.138, 0.86, 11.718], [7.788, 0.97, 8.792], [6.238, 1.427, 8.581], [0.658, 9.84, 6.165], [8.302, 4.69, 10.101], [2.009, 0.063, 5.611], [0.072, 6.034, 10.219], [0.725, 9.852, 7.774], [8.025, 0.591, 10.349], [8.924, 9.626, 12.201], [3.978, 0.544, 7.398], [3.627, 3.347, 6.023], [1.754, 4.313, 13.82], [0.12, 0.243, 10.159], [5.976, 8.555, 7.335], [4.214, 4.76, 5.424], [7.401, 4.099, 7.534], [1.979, 5.678, 12.88], [0.789, 7.981, 11.975], [3.889, 1.684, 9.709], [8.199, 5.555, 11.497], [1.168, 5.866, 9.068], [9.415, 0.323, 11.281], [4.128, 4.962, 11.772], [0.735, 9.512, 9.33], [8.719, 7.1, 11.452], [4.566, 9.791, 5.259], [4.319, 6.324, 5.919], [10.022, 1.524, 12.2], [2.515, 5.83, 10.001], [6.861, 4.384, 22.292], [9.448, 2.631, 23.391], [4.198, 9.634, 23.384], [5.081, 6.006, 19.504], [9.45, 9.631, 23.388], [8.301, 0.885, 23.816], [5.452, 6.132, 21.808], [2.73, 6.133, 22.003], [1.614, 4.384, 22.295], [7.893, 7.654, 18.684], [1.614, 9.56, 18.031], [0.424, 2.461, 19.464], [9.447, 6.13, 23.39], [5.492, 4.387, 23.767], [8.116, 0.912, 16.512], [4.053, 4.225, 19.51], [0.241, 7.886, 23.757], [4.238, 8.241, 19.187], [6.458, 2.65, 18.088], [1.614, 7.884, 22.287], [1.568, 7.824, 20.169], [8.3, 4.384, 23.819], [3.164, 3.907, 14.554], [0.241, 4.38, 23.765], [3.934, 6.163, 17.793], [4.304, 0.889, 19.264], [7.486, 4.501, 14.385], [2.662, 7.811, 17.873], [5.588, 10.402, 16.992], [6.863, 7.879, 22.289], [1.038, 4.366, 20.013], [2.727, 2.636, 22.007], [7.267, 9.624, 18.747], [8.284, 4.322, 16.211], [6.26, 3.701, 12.518], [0.203, 2.626, 21.809], [5.221, 2.66, 19.729], [7.982, 6.13, 21.997], [3.197, 8.333, 16.064], [5.448, 2.642, 21.808], [6.864, 0.884, 22.289], [2.727, 9.635, 21.996], [0.544, 9.65, 19.667], [5.49, 0.886, 23.756], [7.904, 1.073, 18.524], [5.441, 9.756, 19.657], [8.301, 7.877, 23.816], [6.702, 1.052, 20.222], [7.976, 2.636, 22.002], [3.051, 7.888, 23.814], [6.558, 7.691, 20.185], [4.198, 2.636, 23.393], [1.185, 6.429, 17.884], [1.612, 0.884, 22.289], [6.512, 6.095, 18.045], [3.051, 0.882, 23.815], [6.584, 4.411, 20.085], [0.2, 9.635, 21.803], [5.492, 7.884, 23.76], [4.872, 3.02, 13.944], [7.708, 4.345, 18.137], [3.05, 4.387, 23.824], [4.199, 6.134, 23.393], [0.274, 6.248, 19.628], [5.45, 9.63, 21.8], [9.639, 8.149, 19.463], [9.708, 0.587, 19.176], [1.277, 2.402, 17.692], [0.206, 6.129, 21.81], [1.508, 0.907, 20.224], [0.241, 0.879, 23.763], [7.974, 9.631, 22.007], [7.754, 8.067, 16.687], [5.337, 6.968, 15.961], [6.407, 0.698, 15.572], [1.417, 3.179, 12.711], [0.726, 4.396, 15.033], [8.952, 5.785, 18.901], [4.629, 1.425, 15.162], [10.022, 8.497, 14.976], [10.113, 2.343, 15.754], [6.876, 9.713, 14.4], [1.619, 8.866, 13.947], [7.551, 6.772, 14.299], [5.612, 4.832, 14.851], [8.713, 4.778, 12.783], [3.132, 0.619, 16.989], [6.884, 2.46, 14.648], [6.829, 8.757, 11.72], [2.351, 4.482, 17.027], [8.265, 8.348, 14.945]]}, "structure_after_r2SCAN": {"cell_angstrom": [10.5, 10.5, 29.0], "elements": "Si O Si O O Si Si O Si O O O O Si O Si O O O O Si O Si O O Si Si Si O O O O Si O O Si O O O Si O O O Si O Si O O O O O O O Si Si O O O O O O O Si Si Si O Si O O Si O O Hf Hf Hf Hf Hf O O O Hf Hf O Hf Hf O O O O O O Hf O O O O O O Hf Hf O Hf O O O O O O Hf O O O Hf O Hf O Hf Hf O O O O O Hf O Hf O O O O O Hf Hf O Hf Hf O O O O O O O O O Sr Nb O O O O O Sr O Sr O O O Sr O Sr Sr Nb", "tags": "1111001010010000000001011110000101010010101000101011001100011111111100112221222221112211211212121111121211121212221211212212121212211221211121221111111111111111111", "positions_angstrom": [[7.098, 4.771, 8.966], [4.348, 1.871, 12.334], [1.08, 1.638, 12.673], [1.24, 0.998, 14.136], [0.617, 8.298, 5.668], [5.634, 7.336, 8.348], [5.654, 4.615, 11.276], [6.863, 6.361, 8.798], [10.222, 7.463, 10.852], [8.092, 10.269, 7.744], [0.619, 5.64, 5.803], [4.901, 8.048, 9.616], [3.835, 1.949, 5.177], [0.667, 4.243, 6.633], [4.625, 6.351, 7.522], [8.202, 0.136, 6.149], [4.425, 3.103, 7.419], [7.179, 9.641, 5.337], [0.771, 4.534, 8.232], [8.822, 2.155, 8.378], [4.677, 1.736, 8.257], [5.766, 4.179, 9.704], [8.435, 2.931, 7.011], [2.273, 9.064, 9.654], [6.556, 5.971, 11.478], [2.937, 6.006, 11.502], [3.641, 1.075, 11.172], [1.352, 7.004, 6.263], [7.817, 1.752, 6.026], [5.42, 7.312, 5.176], [9.778, 3.491, 6.311], [10.1, 8.298, 9.46], [3.579, 0.453, 5.82], [9.201, 3.038, 18.281], [2.006, 3.444, 6.201], [3.607, 8.674, 10.44], [9.753, 10.49, 5.669], [1.272, 7.04, 7.897], [3.467, 7.572, 11.65], [5.799, 8.831, 5.742], [4.254, 10.005, 11.131], [2.869, 7.014, 5.715], [2.083, 0.891, 11.591], [7.788, 0.97, 8.792], [6.238, 1.427, 8.581], [0.658, 9.84, 6.165], [8.305, 4.687, 10.036], [2.009, 0.063, 5.611], [0.156, 6.0, 10.257], [0.725, 9.852, 7.774], [8.001, 0.557, 10.355], [8.764, 9.714, 12.409], [3.978, 0.544, 7.398], [3.627, 3.347, 6.023], [1.736, 4.376, 13.681], [0.022, 0.105, 10.234], [5.976, 8.555, 7.335], [4.214, 4.76, 5.424], [7.401, 4.099, 7.534], [1.942, 5.729, 12.73], [0.696, 8.139, 11.856], [3.884, 1.713, 9.69], [8.197, 5.61, 11.392], [1.2, 5.858, 9.051], [9.334, 0.303, 11.356], [4.149, 4.944, 11.732], [0.694, 9.468, 9.319], [8.672, 7.154, 11.238], [4.566, 9.791, 5.259], [4.319, 6.324, 5.919], [9.998, 1.518, 12.206], [2.594, 5.831, 9.909], [6.991, 4.505, 21.865], [9.578, 2.752, 22.964], [4.328, 9.754, 22.957], [5.235, 6.186, 19.087], [9.58, 9.751, 22.961], [8.431, 1.005, 23.389], [5.582, 6.253, 21.381], [2.86, 6.254, 21.576], [1.744, 4.505, 21.868], [8.031, 7.786, 18.197], [1.648, 9.629, 17.583], [0.533, 2.579, 19.137], [9.577, 6.25, 22.963], [5.622, 4.507, 23.34], [8.193, 0.895, 16.186], [4.202, 4.368, 19.048], [0.372, 8.007, 23.33], [4.348, 8.361, 18.832], [6.584, 2.738, 17.675], [1.744, 8.005, 21.86], [1.702, 7.951, 19.746], [8.43, 4.505, 23.392], [3.18, 4.026, 14.368], [0.371, 4.5, 23.338], [4.095, 6.332, 17.381], [4.372, 1.052, 18.972], [7.539, 4.383, 14.164], [2.795, 7.925, 17.498], [5.618, 10.433, 16.931], [6.993, 8.0, 21.862], [1.183, 4.493, 19.602], [2.857, 2.757, 21.58], [7.496, 9.743, 18.443], [8.402, 4.43, 15.906], [6.294, 3.592, 12.302], [0.333, 2.747, 21.382], [5.33, 2.787, 19.323], [8.112, 6.251, 21.57], [3.34, 8.457, 15.688], [5.579, 2.763, 21.381], [6.995, 1.005, 21.862], [2.857, 9.755, 21.569], [0.651, 9.753, 19.261], [5.62, 1.006, 23.329], [8.053, 1.188, 18.192], [5.573, 9.901, 19.169], [8.431, 7.997, 23.389], [6.806, 1.188, 19.804], [8.107, 2.756, 21.575], [3.181, 8.008, 23.387], [6.696, 7.784, 19.727], [4.328, 2.756, 22.966], [1.343, 6.531, 17.494], [1.742, 1.004, 21.862], [6.65, 6.211, 17.61], [3.181, 1.003, 23.388], [6.724, 4.528, 19.682], [0.33, 9.756, 21.376], [5.622, 8.005, 23.333], [4.872, 3.12, 13.806], [7.822, 4.472, 17.823], [3.18, 4.508, 23.397], [4.33, 6.255, 22.966], [0.393, 6.38, 19.215], [5.58, 9.75, 21.374], [9.784, 8.257, 18.991], [9.835, 0.735, 18.872], [1.403, 2.504, 17.384], [0.337, 6.25, 21.383], [1.652, 1.008, 19.797], [0.371, 1.0, 23.336], [8.104, 9.752, 21.58], [7.796, 8.291, 16.235], [5.51, 7.186, 15.55], [6.383, 0.783, 15.461], [1.393, 3.222, 12.586], [0.738, 4.474, 14.897], [9.079, 5.904, 18.509], [4.667, 1.683, 15.183], [10.142, 8.531, 14.749], [10.185, 2.454, 15.624], [6.628, 9.931, 14.196], [1.746, 8.94, 13.834], [7.535, 7.292, 13.743], [5.722, 4.951, 14.531], [8.793, 4.876, 12.655], [3.096, 0.801, 16.794], [6.932, 2.504, 14.454], [6.673, 8.655, 11.741], [2.548, 4.569, 16.844], [8.403, 8.714, 14.491]]}, "run_times": ["melt and quench of 2 cells with the learned potential PET-MAD, 64 runs (163 atoms): 3,030 to 8,620 s each on 4 vCPUs (AMD EPYC, Intel Xeon).", "r²SCAN relaxation, 128 runs (163 atoms): 146 to 1,236 s each on 16 vCPUs (AMD EPYC, Intel Xeon).", "HSE06 single point, 4 runs (163 atoms): 432 to 804 s each on 16 vCPUs (AMD EPYC)."]}